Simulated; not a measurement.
{"formula": "ZnC", "space_group": "P-3m1", "property": "electric field gradients and quadrupole couplings", "method": {"name": "r²SCAN+rVV10", "program": "dft", "known_error": "In our tests on 74 crystals, 83 quadrupole couplings of various elements lay typically 10% from the measured ones, and within 25% four times in five, though small ones can be far off."}, "notes": ["The gradients are for atoms at rest. Vzz is the tensor's principal value of largest size. A coupling is the size of eQVzz/h, for the isotope's tabulated quadrupole moment Q (Stone, IAEA, INDC(NDS)-0833, 2021)."], "caution": "Some of these results are doubtful; see the notes after them.", "structure": {"cell": {"a": 2.478, "c": 9.581}, "sites": [["Zn", "2d", "1/3", "2/3", 0.1359], ["C", "2d", "1/3", "2/3", 0.5]], "relaxed_in": "r²SCAN+rVV10", "starting_structure": "a calculated one from the Alexandria database"}, "values": {"sites": {"Zn": {"Vzz_1e21_V_per_m2": 10.1, "asymmetry": 0.0, "Vzz_axis": "along c", "isotope": "67Zn", "quadrupole_coupling_size_MHz": 29.7, "highest_NQR_line_MHz": 8.91}, "C": {"Vzz_1e21_V_per_m2": 2.4, "asymmetry": 0.0}}}, "ground_state": {"method": "r²SCAN+rVV10", "program": "dft", "energy_above_hull_meV_per_atom": 85, "magnetic_order": "none"}, "notes_on_the_results": {"notes": ["At C, a coarser mesh of k-points may change the gradient by up to a quarter, or by 0.04 × 10²¹ V/m² where it is small."]}, "run_times": {"this_property": ["r²SCAN+rVV10 single point with electric field gradients, 2 runs (4 atoms): 8 s (9,747 k-points) and 14 s (24,300 k-points) on 16 vCPUs (AMD EPYC)."]}}